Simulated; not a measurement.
{"formula": "Pa2PI2", "space_group": "P-3m1", "property": "plasma frequency and Fermi velocity", "method": {"name": "r²SCAN+rVV10", "program": "The DFT code and BoltzTraP2 26.3.1", "known_error": "In our tests on 28 metals, its plasma frequencies missed the measured ones by 13% in the median and were mostly too high, most of all in the magnets Fe and FeSn, at 1.7 and 2.6 times the measured."}, "notes": ["BoltzTraP2 interpolated the bands from 2719 irreducible k-points. The sums over the Fermi surface are at 300 K, without spin–orbit coupling. The plasma frequency is Drude's, unscreened. All electrons are taken to have one mean free path λ, which isn't calculated. Correlations that make electrons heavier are left out.", "In reality an actinide's 5f bands are much changed by spin–orbit coupling and by correlation, which are left out, so these figures are only a rough guide wherever those bands reach the Fermi level.", "These are the figures of the magnetic order that is given, and can change much with that order.", "The remaining notes are on the crystal's structure and ground state.", "Few compounds of Pa have been made, so a missing competing phase is likelier than usual.", "A partly filled 5f shell has several states in r²SCAN, and a calculation can end in one that is up to 0.1 eV per atom above the lowest, with another gap and another ranking of the magnetic orders. In our tests, r²SCAN's volumes for metals with moments on uranium, plutonium or americium ran from 6% too small to 15% too large.", "The ground state's moments on protactinium are the spins alone, without the orbital moments that spin–orbit coupling brings. The real moments on protactinium, and their order, may be quite different, and in many such metals they vanish.", "Without a U, r²SCAN+rVV10 can turn an insulating oxide or halide with moments into a metal."], "caution": "The crystal's structure or ground state is in some doubt; see the notes after the results.", "values": {"plasma_frequency_eV": 1.74, "rms_fermi_velocity_1e5_m_per_s": 2.72, "resistivity_times_mean_free_path_1e-16_ohm_m2": 47.3, "lowest_plasma_frequency_eV": 0.25, "highest_plasma_frequency_eV": 2.13, "resistivity_times_mean_free_path_along_best_axis_1e-16_ohm_m2": 32.0, "resistivity_times_mean_free_path_along_worst_axis_1e-16_ohm_m2": null, "spin_polarisation_of_current_percent": -80}, "structure": {"cell": {"a": 4.077, "c": 10.517}, "sites": [["Pa", "2d", "1/3", "2/3", 0.1313], ["P", "1a", 0, 0, 0], ["I", "2d", "1/3", "2/3", 0.6648]], "relaxed_in": "r²SCAN+rVV10", "starting_structure": "a calculated one from the Open Quantum Materials Database"}, "ground_state": {"method": "r²SCAN+rVV10", "program": "dft", "energy_above_hull_meV_per_atom": 5, "magnetic_order": "ferromagnetic", "kind_of_order_is_decided_in_this_method": false}, "notes_on_the_results": {"notes": ["The plasma frequency is 2.13 eV in the ab plane and 0.25 along c, with a root mean square of 1.74.", "The resistivity times λ is 32.0 × 10⁻¹⁶ Ω m² in the ab plane and 1100 along c, with a harmonic mean of 47.3. A product of over 999 isn't given as a value, since it is only rough, and the k-mesh's noise can make it far too low.", "The mean plasma frequency is 0.55 eV for the majority spin and 1.65 eV for the minority spin, which add in squares. In these sums the two spins have 0.10 and 0.38 states per eV and atom, with root-mean-square velocities of 1.88 and 2.90 × 10⁵ m/s. With one relaxation time, the current's spin polarisation is 80%, in favour of the minority spin.", "The remaining notes are on the crystal's structure and ground state.", "The magnetic order is undecided, since the lowest states are too close to rank with confidence. DFT often gives a metal weak moments that the real one lacks, so this one's may not be real.", "Spin–orbit coupling, which is left out, splits the 5f bands of protactinium, and DFT can miss strong correlation in them, so the real states at the Fermi level may be quite different."]}, "run_times": {"this_property": ["r²SCAN+rVV10 single point with band energies, 11 runs (5 atoms, 576 k-points, spin-polarised): from 14 s (bands at 69 k-points) to 45 s (bands at 907 k-points) on 16 vCPUs, summing to 4.5 min.", "BoltzTraP2, band interpolation and Boltzmann transport, 5 runs (5 atoms, 11 bands): from 5 s (362 irreducible k-points) to 52 s (2,719 irreducible k-points) on 4 vCPUs (AMD EPYC), summing to 86 s.", "Together these used 78 vCPU-minutes."]}}